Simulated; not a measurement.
{"formula": "KNa2SbI6", "space_group": "R3", "property": "Mössbauer parameters", "of": {"nucleus": "121Sb"}, "method": {"name": "r²SCAN+rVV10", "program": "dft", "known_error": "In our tests its isomer shifts missed 16 measured ones by 0.5 mm/s on average, and its quadrupole couplings missed 83 measured ones of various elements, three of them Sb's, by 10% in the median."}, "notes": ["The parameters are for atoms at rest. Velocities are for the γ ray of 37.13 keV. The coupling is eQVzz, for the ground level's tabulated quadrupole moment Q of −543 mb (Stone, IAEA, INDC(NDS)-0833, 2021).", "The isomer shift is against InSb, from the density at the nucleus by a straight line that is fitted to the measured shifts of 16 sites. In our tests that line put InSb itself at +0.47 mm/s, and not at zero. How well it ranks similar crystals hasn't been tested.", "Spin–orbit coupling is left out, which can move the gradients at and beside Sb and I. In our tests it moved some heavy elements' by next to nothing, and Bi's in Bi₂Se₃ by over half.", "The remaining notes are on the crystal's structure and ground state.", "The gap of a halide in r²SCAN+rVV10 is typically 25 to 35% too narrow, by our tests.", "With spin–orbit coupling a gap in r²SCAN+rVV10 is usually too narrow, so it needn't be nearer the real one than the gap without."], "values": {"sites": {"Sb": {"isomer_shift_mm_per_s": -8.55, "quadrupole_coupling_mm_per_s": 0.18, "Vzz_1e21_V_per_m2": -0.4, "asymmetry": 0, "Vzz_axis": "along c"}}}, "structure": {"cell": {"a": 7.98, "c": 21.913}, "sites": [["K", "3a", 0, 0, 0], ["Na", "3a", 0, 0, 0.1855], ["Na", "3a", 0, 0, 0.7022], ["Sb", "3a", 0, 0, 0.5156], ["I", "9b", 0.014, 0.3408, 0.1057], ["I", "9b", 0.0585, 0.7085, 0.2666]], "relaxed_in": "r²SCAN+rVV10", "starting_structure": "a calculated one from the Alexandria database"}, "ground_state": {"method": "r²SCAN+rVV10", "program": "dft", "energy_above_hull_meV_per_atom": 42, "magnetic_order": "none"}, "notes_on_the_results": {"notes": ["By Löwdin's projections, Sb's valence shell holds 1.98 s and 2.37 p electrons, of which the p orbital along the axis of Vzz holds 0.79 electrons, and the two across it 0.79 each on average. These counts move charge from anions to cations, so they compare only between sites with like neighbours, and to about 0.03 electron. In our tests an imbalance of under 0.2 electron followed the gradient poorly. In a few test crystals an s electron was worth about −19 mm/s of shift, and a p electron +1."]}, "run_times": {"this_property": ["r²SCAN+rVV10 single point with electric field gradients (10 atoms, 100 k-points): 51 s on 4 vCPUs (Intel Xeon).", "r²SCAN+rVV10 single point (10 atoms, 100 k-points): 50 s on 4 vCPUs (Intel Xeon).", "Together these used 6.7 vCPU-minutes."]}}